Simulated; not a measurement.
{"formula": "InGaSb2", "space_group": "I-42d", "property": "lattice thermal conductivity", "of": {"temperature_K": 300}, "method": {"name": "the phonons' Boltzmann equation with three-phonon, four-phonon and isotope scattering, and wave-like tunnelling between branches, on forces from r²SCAN+rVV10", "program": "The DFT code, phono3py 4.13 and FourPhonon 1.3, with our own scripts for the force constants", "known_error": "In our test of r²SCAN near 300 K on 44 crystals that are bonded in three dimensions, it lay typically 13% above single crystals' measured values and 50% above polycrystals', and one in ten was off by a factor of 2."}, "notes": ["In and Ga are ordered here on sites with like surroundings, over which a real sample may mix them at random. The conductivity is the ordered model's. Scattering by disorder is left out, so the disordered alloy's may be several times lower, above all where it mixes unlike masses.", "The conductivity is a mean over directions, for the perfect lattice as it is at 0 K, whether or not that survives to this temperature.", "The force constants were fitted to the forces in 140 randomly displaced supercells, without the long-range forces of Born charges, for which the crystal's gap in r²SCAN+rVV10 is too narrow.", "The strongest bonds set the cubic forces' share, which says little of a loosely held atom.", "The carriers' medians are weighted by the heat that each mode carries, and that of the free path needn't be the product of the other two. These medians follow whichever modes still carry the heat, so more scattering can raise them.", "Branches are counted from the lowest at each wavevector.", "The phonons' mesh has 1,210 wavevectors, and a listed mode's share of the heat is that of all its equivalent wavevectors together. The modes nearest Γ also stand for the longer waves that the mesh misses, so their shares, and those of the lowest frequencies, depend on the mesh. The four-phonon rates are sampled at random, so the lifetime and share of a mode that is scattered mostly that way can be far off.", "Tunnelling between branches is in the conductivity, and is left out of the shares of the heat and of the medians. Tunnelling isn't calculated again for any figure in grains, with one isotope or without four-phonon scattering.", "The grains' walls are taken to scatter every phonon.", "Wavevectors q are in the reciprocal axes of the conventional cell.", "The values leave out spin–orbit coupling.", "The remaining notes are on the crystal's structure and ground state.", "The ground state's two gaps alone don't show whether spin–orbit coupling has inverted the bands.", "With spin–orbit coupling a gap in r²SCAN+rVV10 is usually too narrow, unless the bands are inverted, so it needn't be nearer the real one than the gap without."], "caution": "The crystal's structure or ground state is in some doubt; see the notes after the results.", "values": {"conductivity_W_per_m_K": 14, "conductivity_by_axis_W_per_m_K": {"a": 14, "b": 14, "c": 13}, "isotopically_pure_conductivity_W_per_m_K": 14, "conductivity_in_100_nm_grains_W_per_m_K": 4.7, "lattice_thermal_diffusivity_mm2_per_s": 11, "isochoric_heat_capacity_MJ_per_m3_K": 1.27, "heat_carriers": {"median_free_path_nm": 340, "median_speed_km_per_s": 2.1, "median_lifetime_ps": 190, "percent_of_heat_capacity_that_carries_half_the_heat": 0.72}, "frequency_below_which_heat_is_carried_cm-1": {"50%": 28, "90%": 73}, "percent_of_heat_by_frequency_cm-1": {"0 to 20": 29, "20 to 40": 41, "40 to 60": 15, "60 to 80": 7, "80 to 100": 4, "100 to 120": 2, "over 120": 3}, "percent_of_heat_by_branch": {"1": 27, "2": 28, "3": 22, "4": 3, "5": 2, "6": 3, "7 to 24": 15}, "modes_that_carry_the_most_heat": [{"branch": 3, "at": "q = (1/11, 0, 0)", "equivalent_wavevectors": 4, "frequency_cm-1": 18, "speed_km_per_s": 3.7, "lifetime_ps": 660, "percent_of_heat": 6.3}, {"branch": 3, "at": "q = (1/11, 0, 1/5)", "equivalent_wavevectors": 8, "frequency_cm-1": 28, "speed_km_per_s": 3.8, "lifetime_ps": 200, "percent_of_heat": 3.8}, {"branch": 2, "at": "q = (1/11, 0, 1/5)", "equivalent_wavevectors": 8, "frequency_cm-1": 17, "speed_km_per_s": 2.4, "lifetime_ps": 510, "percent_of_heat": 3.7}, {"branch": 1, "at": "q = (1/11, 0, 0)", "equivalent_wavevectors": 4, "frequency_cm-1": 11, "speed_km_per_s": 2.4, "lifetime_ps": 680, "percent_of_heat": 2.7}, {"branch": 3, "at": "q = (1/11, 1/11, 0)", "equivalent_wavevectors": 4, "frequency_cm-1": 27, "speed_km_per_s": 3.9, "lifetime_ps": 290, "percent_of_heat": 2.6}, {"branch": 3, "at": "q = (0, 0, 1/5)", "equivalent_wavevectors": 2, "frequency_cm-1": 19, "speed_km_per_s": 3.6, "lifetime_ps": 500, "percent_of_heat": 2.6}, {"branch": 2, "at": "q = (1/11, 0, 0)", "equivalent_wavevectors": 4, "frequency_cm-1": 12, "speed_km_per_s": 2.3, "lifetime_ps": 680, "percent_of_heat": 2.6}, {"branch": 2, "at": "q = (1/11, 1/11, 1/5)", "equivalent_wavevectors": 8, "frequency_cm-1": 17, "speed_km_per_s": 1.8, "lifetime_ps": 500, "percent_of_heat": 1.9}], "heat_capacity_weighted_anharmonic_linewidth_percent_of_frequency": 0.77, "cubic_forces_at_classical_thermal_displacements_percent_of_harmonic": 18, "four_phonon_percent_of_heat_carrying_phonons_scattering": 16, "tunnelling_percent_of_conductivity": 1}, "measured": ["Measured on Ga0.5In0.5Sb (alloy, F-43m): thermal conductivity 0.053 W/(cm K), or 5.3 W/(m K) (polycrystal, 300 K).", "Measured on Ga0.5In0.5Sb (alloy, F-43m): thermal conductivity 5.3 W/(m K) (polycrystal, 300 K).", "Measured on Ga0.5In0.5Sb (alloy, F-43m): thermal conductivity 0.053 W/(cm K) (polycrystal, 300 K)."], "structure": {"cell": {"a": 6.322, "c": 12.56}, "sites": [["In", "4a", 0, 0, 0], ["Ga", "4b", 0, 0, 0.5], ["Sb", "8d", 0.2729, 0.25, 0.125]], "relaxed_in": "r²SCAN+rVV10", "starting_structure": "a calculated one from the Alexandria database"}, "ground_state": {"method": "r²SCAN+rVV10", "program": "dft", "energy_above_hull_meV_per_atom": 5, "magnetic_order": "none"}, "notes_on_the_results": {"notes": ["The conductivity would be 20% higher without four-phonon scattering, and unchanged in the relaxation-time approximation.", "Our own correction for the longest sound waves, which phono3py's mesh samples poorly, gives 14% of the conductivity.", "A separate calculation of its harmonic spectrum, by frozen waves, found no imaginary mode at its own wavevectors.", "The remaining notes are on the crystal's structure and ground state.", "In r²SCAN+rVV10, a gap as narrow as this crystal's is often half the real one, or less."]}, "run_times": {"this_property": ["Drawing of randomly displaced supercells: 1 s on 4 vCPUs (AMD EPYC).", "r²SCAN+rVV10 single point, 144 runs: from 11 s (32 atoms, 16 k-points) to 70 s (40 atoms, 60 k-points) on 16 vCPUs, summing to 61 min.", "phono3py and FourPhonon, phonon Boltzmann transport with three-phonon scattering and randomly sampled four-phonon processes, after a fit of force constants to given forces (8 atoms, 1,210 three-phonon q-points): 2.7 min on 16 vCPUs (AMD EPYC).", "Together these used 17 vCPU-hours."]}}